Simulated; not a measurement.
{"formula": "Lu2Nb2O7", "space_group": "Fd-3m", "property": "magnetic ground state among collinear orders", "method": {"name": "r²SCAN", "program": "dft", "known_error": "On oxides and halides that come out as metals without a U in our tests, it told rightly whether a magnet has a net moment or is an antiferromagnet in 25 of 44, and gave moments to 32 of 38 that have no magnetic order. Its competing phases and elements may have used any of our builds. Put on one zero, their energies agreed within 0.13 meV per atom in nine of ten, but about one magnetic run in fifty ended in another state."}, "notes": ["The moments are spins alone, and a site's is that within a sphere whose radius is about 0.4 of its atom's shortest bond. That holds only a third to three quarters of a 4d or 5d ion's spin.", "Without a U, r²SCAN can turn an insulating oxide or halide with moments into a metal.", "r²SCAN can give a metal moments that are too large, or that the real one lacks, and can choose the wrong order."], "caution": "Some of these results are doubtful; see the notes after them.", "values": {"magnetic_order": "antiferromagnetic", "kind_of_order_is_decided_in_this_method": true, "net_moment_μB_per_formula_unit": 0.0, "site_moments_μB": {"Nb": [0.38, -0.38]}, "list_of_orders": [{"order": "the ground state's order (spins opposed in 2/3 of the Nb–Nb pairs at 3.59 Å and 2/3 at 6.22 Å)", "energy_meV_per_magnetic_atom": -53}, {"order": "spins opposed in 2/3 of the Nb–Nb pairs at 3.59 Å and 1/3 at 6.22 Å", "energy_meV_per_magnetic_atom": -49}, {"order": "parallel spins (0.3 μB on only 1/4 of the Nb)", "energy_meV_per_magnetic_atom": -6.4}, {"order": "no moments", "energy_meV_per_magnetic_atom": 0}]}, "structure": {"origin_choice": 2, "cell": {"a": 10.206}, "sites": [["Lu", "16c", 0, 0, 0], ["Nb", "16d", 0.5, 0.5, 0.5], ["O", "8a", 0.125, 0.125, 0.125], ["O", "48f", 0.4039, 0.125, 0.125]], "relaxed_in": "r²SCAN", "starting_structure": "a calculated one from the Materials Project"}, "ground_state": {"method": "r²SCAN", "program": "dft", "energy_above_hull_meV_per_atom": 89}, "notes_on_the_results": {"notes": ["By their coarse meshes of k-points, the list's energies can be several meV off.", "Spins are opposed in 2/3 of the Nb–Nb pairs at 3.61 Å. The spins form alternating (100) layers, 2.6 Å apart.", "This is the lowest state found from six collinear starts. The list's distances and energies, per Nb, are from rougher runs with fewer k-points, on the structure relaxed from parallel spins. With the two compared states relaxed and with the full k-points, this state lies 58 meV per Nb below the state whose large Nb spins are parallel.", "In its magnetic order, a distortion strains the crystal by up to 0.4% and shifts atoms by up to 0.01 Å, which is averaged out in the structure that is given."]}}